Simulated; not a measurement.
{"formula": "K2Ti2Se5", "space_group": "C2/c", "property": "band gap", "method": {"name": "HSE06, without phonons or spin–orbit coupling, but for the values that name the coupling", "program": "dft", "known_error": "In our tests on 150 semiconductors to which it gave 1 to 4 eV, HSE06 missed the measured gap by 0.3 eV on average, and was up to about 1 eV too narrow in ionic ones."}, "notes": ["Coordinates of k are in the reciprocal axes of the conventional cell."], "structure": {"cell": {"a": 10.84, "b": 7.639, "c": 12.282, "beta": 108.1}, "sites": [["K", "8f", 0.2202, 0.1595, 0.3136], ["Ti", "8f", 0.097, 0.3461, 0.9419], ["Se", "4e", 0, 0.799, 0.25], ["Se", "8f", 0.0178, 0.3704, 0.1116], ["Se", "8f", 0.1903, 0.0476, 0.0363]], "relaxed_in": "r²SCAN+rVV10", "starting_structure": "a calculated one from the Open Quantum Materials Database"}, "values": {"band_gap_eV": 1.71, "gap_type": "indirect", "valence_top_at": "Γ", "conduction_bottom_at": "zone-boundary point k = (1, 0, 0)", "least_direct_gap_eV": 1.9, "least_direct_gap_at": "zone-boundary point k = (1, 0, 0)", "band_gap_with_spin_orbit_eV": 1.7}, "ground_state": {"method": "r²SCAN+rVV10", "program": "dft", "energy_above_hull_meV_per_atom": 23, "band_gap_eV": 1.12, "magnetic_order": "none"}, "notes_on_the_results": {"notes": ["The gap with spin–orbit coupling is HSE06's, less the 0.01 eV that the coupling takes from the gap in r²SCAN on this structure."]}, "run_times": {"this_property": ["HSE06 single point with band energies (18 atoms, 36 k-points, bands at 3 k-points): 52 s on 32 vCPUs (Intel Xeon).", "r²SCAN single point (18 atoms, 24 k-points): 21 s on 4 vCPUs (Intel Xeon).", "r²SCAN single point (18 atoms, 96 k-points): 9 s on 16 vCPUs (Intel Xeon).", "r²SCAN single point with band energies (18 atoms, 24 k-points, bands at 51 k-points): 17 s on 16 vCPUs (Intel Xeon).", "r²SCAN single point with band energies (18 atoms, 24 k-points, bands at 10 k-points): 27 s on 4 vCPUs (Intel Xeon).", "r²SCAN+SOC single point with band energies (18 atoms, 24 k-points, with a search for the band edges over many further k-points): 26 s on 16 vCPUs (Intel Xeon).", "Together these used 45 vCPU-minutes.", "Of these, the runs added for a study of the band edges with spin–orbit coupling (methods run: r²SCAN, r²SCAN+SOC) used 17 vCPU-minutes.", "A calculation may also rest on runs that weren't added for it."]}}